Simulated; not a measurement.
{"formula": "Yb4Os6O19", "space_group": "I23", "property": "Mössbauer parameters", "of": {"nucleus": "189Os"}, "method": {"name": "r²SCAN", "program": "dft", "known_error": "These runs use the DFT code's usual PAW data, as the ground state did."}, "notes": ["The parameters are for atoms at rest. Velocities are for the γ ray of 36.2 keV. The coupling is eQVzz, for the ground level's tabulated quadrupole moment Q of +860 mb (Stone, IAEA, INDC(NDS)-0833, 2021).", "The hyperfine field rests on the calculated magnetic order, leaves out its orbital and dipolar parts, which can be as large, and isn't given as a value. It has hardly been tested at this nucleus, and may be several times off.", "The isomer shift is against a source of ¹⁸⁹Ir, from the density at the nucleus by a straight line that is fitted to the measured shifts of 5 sites. So few sites, none of them in an alloy, make the known error itself unsure, and three of them are complex ions, which we calculated in salts of our own choice. We haven't compared this nucleus's calculated couplings with measured ones.", "Spin–orbit coupling is left out, which can move the gradients at and beside Yb and Os. In our tests it moved some heavy elements' by next to nothing, and Bi's in Bi₂Se₃ by over half.", "The gradients are those of the magnetic state, whose order, uneven filling of the orbitals or slight distortion can give a site a gradient or an asymmetry that the structure's symmetry forbids.", "The gradient at Os depends on how its open d shell is filled, which spin–orbit coupling, left out here, can change. In our tests on four salts of Fe with nearly degenerate d orbitals, the splittings were mostly 1.6 to 3 times too large.", "Where the asymmetry is near 1, the signs and Vzz's axis say little.", "The remaining notes are on the crystal's structure and ground state.", "r²SCAN binds trivalent Yb too weakly, by about 0.6 eV for each Yb atom beyond its usual error, and divalent YbCl₂ by 0.4, in our tests against measurement. It also puts Yb's filled 4f levels too high, which narrows the gap of a compound of divalent Yb or closes it.", "The magnetic orders were compared without spin–orbit coupling, which is strong on Os, and can change which is lowest.", "r²SCAN can give a metal moments that are too large, or that the real one lacks, and can choose the wrong order."], "caution": "The crystal's structure or ground state is in some doubt; see the notes after the results.", "values": {"sites": {"Os": {"isomer_shift_mm_per_s": -0.06, "quadrupole_coupling_mm_per_s": 15.29, "Vzz_1e21_V_per_m2": 21.5, "asymmetry": 0.81, "Vzz_axis": "along ⟨100⟩", "contact_hyperfine_field_T": null}}}, "structure": {"cell": {"a": 8.915}, "sites": [["Yb", "8c", 0.1458, 0.1458, 0.1458], ["Os", "12e", 0.3633, 0.5, 0], ["O", "2a", 0, 0, 0], ["O", "12d", 0.3189, 0, 0], ["O", "24f", 0.0154, 0.3404, 0.2823]], "relaxed_in": "r²SCAN", "starting_structure": "a guess, made by putting other elements into another crystal's structure, and relaxing or resizing it with learned potentials"}, "ground_state": {"method": "r²SCAN", "program": "dft", "energy_above_hull_meV_per_atom": 27, "magnetic_order": "antiferromagnetic"}, "notes_on_the_results": {"notes": ["At Os the calculation gives a contact hyperfine field of size 43.3 T.", "By Löwdin's projections in the DFT code, Os's d orbitals hold 5.89 electrons, and dxy + dx²−y² − (dxz + dyz)/2 − dz² is +0.36, with z along the axis of Vzz. These counts move charge from anions to cations, so they compare only between sites with like neighbours, and to about 0.03 electron. A positive imbalance makes Vzz more positive, but uneven p orbitals, which aren't counted, often outweigh it.", "The remaining notes are on the crystal's structure and ground state.", "The ground state's Fermi level lies less than 0.1 eV below a gap of about 0.5 eV, with 6 holes between them for every 58 atoms.", "With an open 4f shell on Yb, the crystal may really have a gap: in our tests r²SCAN left none in NaYbS₂, to which HSE06 gave 2.2 eV."]}, "run_times": {"this_property": ["r²SCAN single point with electric field gradients (58 atoms, 128 k-points, spin-polarised): 3.6 min on 16 vCPUs (Intel Xeon).", "r²SCAN single point with electric field gradients on a coarser k-mesh as a check (58 atoms, 5×5×5 k-mesh, spin-polarised): 85 s on 16 vCPUs (Intel Xeon).", "r²SCAN single point (58 atoms, 128 k-points, spin-polarised): 6.2 min on 16 vCPUs (Intel Xeon).", "Together these used 3.0 vCPU-hours."]}}